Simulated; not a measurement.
{"molecule": "Ni(CO)2(NMe3)", "what": "The cross section and rate for the ionisation of dicarbonyl(trimethylamine)nickel by electrons, with its polarisability, in the gas", "formula": "C5H9NNiO2", "ligands": {"CO": "carbonyl", "NMe3": "trimethylamine"}, "about": "Each species is calculated as one molecule in vacuum, in its lowest form found. Molecules are chosen to fill series, and some have never been made.", "series": ["The ions of Ni(CO)2L (L neutral), in the gas"], "method": {"structure": "The lowest form found of the neutral, a singlet, from starts that the learned potential OrbMol-v2 proposed. It was relaxed in ωB97X-D3(BJ), in PySCF.", "cross_section": "The binary-encounter-Bethe (BEB) model of Kim and Rudd (Phys. Rev. A 50, 3954), a formula with no fitted constant, on the binding and kinetic energies of Hartree–Fock orbitals from PySCF 2.15.1. Those are in def2-TZVP. The level with the largest share (94%) of the orbital that ωB97X-D3(BJ)'s ion lacks is moved to ωB97M-V's vertical ionisation energy, as is any that lies above that, and the others keep Hartree–Fock's energies, which are often too deep. The rates depend strongly on those levels, so they're rougher than the peak. It's the total over all the ions that a collision gives, but leaves out excitation followed by autoionisation. Orbitals of like energies are listed together. Atoms beyond Ne have that basis uncontracted, and SBKJC core potentials, after Huo and Kim (Chem. Phys. Lett. 319, 576). Ionisation from those cores is left out.", "on_G₀W₀'s_levels": "The same sum, on ωB97X-D3(BJ)'s orbitals in that basis, with their binding energies from PySCF's G₀W₀ (density-fitted, by analytic continuation), and with no level moved. Each estimates a band of the photoelectron spectrum, without spin–orbit coupling, though beyond about 20 eV a real band often breaks up into satellites. Levels that DFT puts deeper than 40 eV only keep DFT's energies, and are marked so. A level's make-up is Löwdin's, in the free atoms' orbitals.", "dipole_and_polarisability": "ωB97M-V without its VV10 term, in PySCF, with all electrons in x2c-TZVPPall and diffuse functions. The polarisability is the electronic part alone, from the dipole in small static fields."}, "checks_against_measurements": ["On 1 measured peak cross section of a transition metal's compound, BEB on Hartree–Fock's levels is off by 0.30 Å² (2.0%), but that is too few to judge. BEB on G₀W₀'s levels is off by 9.7%.", "The rates, and the cross sections away from the peak, aren't checked.", "On 23 measured first photoelectron bands of transition metals' compounds (mostly closed shells), G₀W₀ is off by a mean of 0.25 eV (2.6%) and at most 0.7 eV, which passes the limit of 5% that was set beforehand. Their deeper levels aren't checked.", "On 16 measured polarisabilities (of hydrides, halides, three metallocenes and OsO4), ωB97M-V is off by a mean of 0.31 Å³ (3.6%), which passes the limit of 6% that was set beforehand, as do its trends. It had no case like this one, so this counts as unchecked."], "doubts": ["Some of these results are doubtful; see the notes after them."], "vertical_ionisation_energy_eV": {"ωB97M-V": 6.81, "PBE0-D3(BJ)": 6.91, "r²SCAN-D4": 7.45, "B2GP-PLYP-D3(BJ)": 8.54}, "Hartree–Fock_orbitals_[binding_eV,kinetic_eV,electrons]": [[7.4, 130.3, 2], [10.1, 172.3, 2, "moved to the ionisation energy"], [10.6, 190.1, 2], [11.2, 208.4, 2], [11.4, 220.9, 2], [12.1, 67.0, 2], [14.5, 35.8, 4], [14.9, 29.5, 2], [15.7, 29.1, 4], [16.2, 54.7, 4], [16.3, 60.6, 2], [16.5, 77.9, 2], [16.6, 54.0, 2], [17.1, 57.8, 2], [18.0, 31.5, 4], [18.7, 29.6, 2], [21.0, 69.0, 4], [22.9, 38.6, 2], [26.7, 36.8, 4], [34.4, 46.4, 2], [39.9, 77.3, 4], [84.2, 125.6, 6], [130.1, 66.2, 2], [307.5, 436.1, 10], [424.7, 602.0, 2], [560.9, 794.4, 4]], "BEB_cross_section_Å²": {"8 eV": 0.147, "10 eV": 0.501, "12 eV": 0.896, "15 eV": 1.74, "20 eV": 4.74, "30 eV": 10.5, "50 eV": 16.2, "70 eV": 18.2, "100 eV": 18.6, "200 eV": 16.2, "500 eV": 10.4, "1000 eV": 6.53}, "its_peak": {"eV": 94, "Å²": 18.7}, "BEB_rate_coefficient_for_Maxwellian_electrons_m³_per_s": {"kT = 2 eV": {"value": 6e-16, "with_the_methods'_highest_and_lowest_ionisation_energies": [2.9e-16, 6e-16]}, "kT = 3 eV": {"value": 3.4e-15, "with_the_methods'_highest_and_lowest_ionisation_energies": [2.3e-15, 3.4e-15]}, "kT = 5 eV": {"value": 2e-14, "with_the_methods'_highest_and_lowest_ionisation_energies": [1.6e-14, 2e-14]}, "kT = 10 eV": {"value": 1.1e-13, "with_the_methods'_highest_and_lowest_ionisation_energies": [9.7e-14, 1.1e-13]}}, "on_G₀W₀'s_levels": {"G₀W₀_levels_[binding_eV,kinetic_eV,electrons,make-up]": [[7.0, 174.3, 2, "68% Ni 3d"], [7.2, 153.6, 2, "58% Ni 3d"], [7.2, 203.2, 2, "86% Ni 3d"], [7.3, 216.4, 2, "93% Ni 3d"], [7.7, 202.0, 2, "87% Ni 3d"], [10.8, 68.2, 2, "46% N 2p, 20% H 1s"], [13.7, 36.2, 4, "50% C 2p, 30% H 1s"], [14.0, 30.3, 2, "57% C 2p, 41% H 1s"], [14.0, 69.9, 2, "28% C 2s, 28% C 2p"], [14.7, 32.9, 2, "56% C 2p, 30% H 1s"], [14.8, 29.6, 2, "59% C 2p, 34% H 1s"], [14.9, 56.1, 10, "58% O 2p, 29% C 2p"], [16.7, 32.2, 4, "50% C 2p, 23% H 1s"], [17.1, 30.9, 2, "45% C 2p, 23% N 2p"], [18.0, 71.6, 2, "54% O 2p, 21% C 2s"], [18.2, 63.7, 2, "40% O 2p, 25% C 2s"], [20.6, 39.6, 2, "36% H 1s, 24% C 2s"], [23.7, 37.9, 4, "47% C 2s, 30% H 1s"], [29.5, 47.3, 2, "44% N 2s, 26% C 2s"], [33.7, 78.4, 4, "58% O 2s"], [72.1, 125.3, 6, "99% Ni 3p", "DFT's"], [113.0, 66.0, 2, "97% Ni 3s", "DFT's"], [281.2, 435.5, 10, "99% C 1s", "DFT's"], [393.7, 601.5, 2, "100% N 1s", "DFT's"], [524.3, 793.7, 4, "100% O 1s", "DFT's"]], "BEB_cross_section_Å²": {"8 eV": 0.253, "10 eV": 0.955, "12 eV": 1.67, "15 eV": 2.97, "20 eV": 7.13, "30 eV": 13.8, "50 eV": 20.1, "70 eV": 22.0, "100 eV": 22.3, "200 eV": 19.1, "500 eV": 12.2, "1000 eV": 7.67}, "its_peak": {"eV": 89, "Å²": 22.4}, "BEB_rate_coefficient_for_Maxwellian_electrons_m³_per_s": {"kT = 2 eV": 1.1e-15, "kT = 3 eV": 5.7e-15, "kT = 5 eV": 2.9e-14, "kT = 10 eV": 1.4e-13}, "agreement": "Its first level, at 6.97 eV, is 2% above ωB97M-V's vertical ionisation energy without its spin–orbit shift. Its peak is 20% above that on Hartree–Fock's levels, and its rate at kT = 3 eV is 67% above theirs."}, "in_ωB97M-V": {"dipole_moment_D": 5.15, "mean_polarisability_Å³": 15.8}, "atoms_in_ωB97X-D3(BJ)_Å": "Ni 0.000 0.000 0.000; C 0.636 0.007 -1.648; O 1.087 0.121 -2.697; C 0.155 1.425 1.034; O 0.311 2.403 1.614; C -1.961 -1.356 1.708; N -0.905 -1.705 0.747; C -1.472 -2.523 -0.335; C 0.167 -2.446 1.426; H -2.434 -2.265 2.130; H -2.731 -0.754 1.205; H -1.533 -0.759 2.524; H -2.237 -1.944 -0.872; H -1.936 -3.447 0.064; H -0.680 -2.794 -1.046; H -0.214 -3.388 1.866; H 0.962 -2.686 0.706; H 0.594 -1.825 2.226", "notes_on_the_results": {"doubts": ["The double hybrid lies 1.10 eV outside the other functionals' range for the vertical ionisation energy. Either side may be wrong, as where one determinant describes a species badly."]}, "run_times": ["ωB97X-D3(BJ) relaxations of a neutral species, with its vibrations, and its single points in four functionals and with spin–orbit coupling, and its ions at that structure, its Hartree–Fock orbitals and its dipole in small fields, in PySCF (18 atoms): 1,215 s on 8 vCPUs (AMD EPYC).", "ωB97X-D3(BJ) single points of a neutral and its cation, with the neutral's Hartree–Fock orbitals and G0W0 levels, in PySCF (18 atoms): 278 s on 8 vCPUs (Intel Xeon)."]}